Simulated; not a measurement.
{"title": "On fluorinated α-Al₂O₃(0001), with 15.3 F per nm², AlCl₂(CH₃) hands one Cl to one Al atom, and leaves with one of the surface's halogen atoms", "sort": "barrier of a ligand exchange", "process": "A model of a step in thermal atomic layer etching. Materials and reagents are varied systematically, so this pair needn't be a known or workable etch.", "equation": "F* + AlCl₂(CH₃) → Cl* + AlFCl(CH₃)", "notation": "A star marks what is bound to the surface. Each gas is the one written molecule, though some would condense or form dimers, as those of Al and Ga do strongly.", "surface": "fluorinated α-Al₂O₃(0001), with 15.3 F per nm². The reacting atom is one of the top Al atoms, chosen for its bonds to F. It starts with 3 O and 3 F as neighbours, of which no F is terminal. Only paths that hand the ligand to that atom were searched.", "series": [{"series": "On fluorides and fluorinated surfaces, AlCl₂(CH₃) hands one Cl to a metal atom, and leaves with one of the surface's halogen atoms", "what_changes": "the surface", "here": "fluorinated α-Al₂O₃(0001), with 15.3 F per nm²"}, {"series": "On surfaces of Al₂O₃ that end in a halide, AlCl₂(CH₃) hands one Cl to a metal atom, and leaves with one of the surface's halogen atoms", "what_changes": "the face or the site", "here": "fluorinated α-Al₂O₃(0001), with 15.3 F per nm²"}, {"series": "On fluorinated α-Al₂O₃(0001), with 15.3 F per nm², a reagent hands one Cl to one Al atom, and leaves with one of the surface's halogen atoms", "what_changes": "the reagent", "here": "AlCl₂(CH₃)"}, {"series": "On fluorinated α-Al₂O₃(0001), with 15.3 F per nm², a compound of Al hands one Cl to one Al atom, and leaves with one of the surface's halogen atoms", "what_changes": "the ligands that stay", "here": "AlCl₂(CH₃)"}], "method": {"slab": "The slab was cut from the bulk crystal, with 4 Al–O₃–Al layers, of which the lowest is held. Each outer Al and its three O were replaced by three F. Its back has the same ending, which is held too. For this record DFT relaxed all but the 28 held atoms of the slab's 126 (Al₄₂O₄₂F₄₂), in a periodic cell of 12.58 by 12.58 Å at 120° (1.37 nm²) that is 25 Å high.", "dft": "Plane-wave PAW DFT, with a cutoff of 570 eV (around which the plane waves fade out), the Γ point alone, Gaussian smearing of 0.02 eV and a dipole correction. Each gas is one molecule in a box, at the same cutoff. Structures were converged on r²SCAN+rVV10's own forces, to 0.03 eV/Å unless a doubt says otherwise, by our optimiser, in which a learned potential only chooses the next point. Each energy is then a single point with a search for lower electronic states, magnetic ones included. The values in HSE06-D3(BJ), rev-vdW-DF2, RPBE and ωB97M-V are such single points on r²SCAN+rVV10's structures, and not those methods' own minima or saddles. RPBE has no dispersion term, so can put a state that dispersion binds, as it does a large adsorbed molecule, far too high.", "search": "Paths were searched with the potential PET-MAD (PET-MAD-S 1.6, learned from r²SCAN without spin), with D3(BJ) added. From 32 choices of reacting atoms it relaxed 198 poses with the bonds half made, tried to climb from 37 of them to saddles, and drove the bonds from 20 other starts, and found 53 paths, repeats included. The choices were of these sorts: Al goes to a bridging F of the same Al atom; Al goes to a bridging F that isn't bonded to that Al atom. 5 of the lowest paths were then tried in DFT. The record gives one that runs downhill from the gas if there is one, and otherwise the lowest, preferring those without side reactions. Each saddle has a negative curvature in DFT, and was followed down on both sides. A lower path, or another reaction altogether, may exist. Any barrier between the gas and the path's start wasn't searched for in DFT. Where a path's products lie above its saddle, it was ranked mostly by their energy in the potential. The potential also searched for deeper bound states, from about 30 starts in which the ligand had already passed. In r²SCAN+rVV10, none had a rise to the products over 0.1 eV above the path's largest.", "zero_point_terms": "They are harmonic, from the vibrations of 15 atoms at and around the reacting bonds, with all the others held.", "warnings": "The optimiser's points go through the program's interface for dynamics, which can warn of a trajectory's energy whenever the search jumps to an unrelated structure. A real change of electronic state at a given structure shows against its single point, and is then listed as a doubt."}, "known_errors": ["This sort missed our check against the temperatures at which chlorosilanes begin to exchange Cl for F on fluoride powders, which tests only an order. Over 14 cases, the path's highest point over the free reagent in r²SCAN+rVV10 put 16 of 22 like pairs (73%) in the measured order, where the mark was 75% and chance gives 50%. No other reagent or sort of surface was tested. Si(CH₃)₄, which doesn't react, lay above SiCl₄ on 5 of the 5 fluorides that have both values, where the mark was 5 of 6. No single step's measured barrier was found.", "A search with twice the effort and another seed led DFT to a highest saddle or a product over 0.1 eV lower in 8 of 28 repeated cases (by up to 1.19 eV), and to another sort of outcome in 3. On bare oxides alone, it found a lower one in 4 of 7. A finer k-mesh changed 14 cases' energies by 0.003 eV on average (0.4% of their mean size), and by at most 0.01.", "Molecules and crystals passed our check of the changes between like cases, against measured or tabulated enthalpies, which include the vibrations that these energies lack. r²SCAN+rVV10's mean errors, with their shares of the enthalpies' mean size, were 0.17 eV (5%) for 19 sublimations of halides, 0.10 eV (9%) for 13 gaseous dimers and adducts, 0.31 eV (33%) for 9 gas reactions that each exchange two to four F for Cl (half of it from InF₃ alone) and 0.33 eV (35%) for 4 reactions that form gaseous acetylacetonates. In the first two groups its values mostly lie above the enthalpies. On r²SCAN+rVV10's structures the four shares were 4, 8, 50 and 52% in HSE06-D3(BJ); 11, 10, 39 and 46% in rev-vdW-DF2; 43, 42, 41 and 53% in RPBE; 4, 5, 35 and 24% in ωB97M-V.", "Energies are electronic ones, extrapolated to no smearing, with no zero-point, thermal or entropy terms and no spin–orbit coupling. They hold for this slab and coverage, and the slab's size wasn't varied for this case."], "doubts": ["Its metal atoms are sixfold, under a closed layer of bridging F, so it's probably far less reactive than a rough fluorinated surface.", "Some of these results are doubtful; see the notes after them."], "reacting_bonds": {"site_and_mechanism": "Al goes to a bridging F of the same Al atom", "bonds_to_form": ["Cl128–Al104", "Al127–F120"], "bonds_to_break": ["Al127–Cl128"], "bonds_free_to_break_or_stay": ["F120–Al104"]}, "outcome": "Two saddles were found on the path. The step's largest rise is from the path's start to the products apart.", "values": [{"quantity": "barrier", "definition": "The energy of saddle 1 less that of the path's start. It's the path's largest rise from a minimum to a later saddle.", "eV": {"r²SCAN+rVV10": 1.46, "HSE06-D3(BJ)": 1.55, "rev-vdW-DF2": 1.43, "RPBE": 1.71, "ωB97M-V": 1.4}, "agreement": "The slab's 4 methods with dispersion span 0.15 eV, or 10% of r²SCAN+rVV10's value.", "zero_point_term_to_add_eV": {"r²SCAN+rVV10": 0.0}}, {"quantity": "saddle's energy from the gas", "definition": "The energy of saddle 1 less that of the reactants apart. It's negative where the saddle lies below the gas's level.", "eV": {"r²SCAN+rVV10": 1.06, "HSE06-D3(BJ)": 1.04, "rev-vdW-DF2": 1.1, "RPBE": 1.95, "ωB97M-V": 0.98}, "agreement": "The slab's 4 methods with dispersion agree on the sign, and span 0.12 eV, or 11% of r²SCAN+rVV10's value. RPBE, without dispersion, has the same sign as r²SCAN+rVV10.", "zero_point_term_to_add_eV": {"r²SCAN+rVV10": 0.03}}, {"quantity": "reverse barrier", "definition": "The energy of saddle 1 less that of the path's end. It's the largest such rise on the way back from the path's end.", "eV": {"r²SCAN+rVV10": 0.27, "HSE06-D3(BJ)": 0.32, "rev-vdW-DF2": 0.41, "RPBE": 0.93, "ωB97M-V": 0.27}, "agreement": "The slab's 4 methods with dispersion span 0.14 eV, or 52% of r²SCAN+rVV10's value.", "zero_point_term_to_add_eV": {"r²SCAN+rVV10": -0.01}}, {"quantity": "largest rise", "definition": "Each method's own largest rise from one state to a later one, between the reactants and the products, among the states that it calculated. In r²SCAN+rVV10 it's from the path's start to the products apart.", "eV": {"r²SCAN+rVV10": 3.02, "HSE06-D3(BJ)": 3.04, "rev-vdW-DF2": 2.57, "RPBE": 1.95, "ωB97M-V": 2.93}, "agreement": "The slab's 4 methods with dispersion span 0.47 eV, or 16% of r²SCAN+rVV10's value.", "zero_point_term_to_add_eV": {"r²SCAN+rVV10": -0.05}}, {"quantity": "adsorption energy", "definition": "The energy of the path's start less that of the reactants apart. It's negative where the gas binds, before it reacts. Only places near the reacting sites were searched.", "eV": {"r²SCAN+rVV10": -0.4, "HSE06-D3(BJ)": -0.51, "rev-vdW-DF2": -0.33, "RPBE": 0.24, "ωB97M-V": -0.42}, "agreement": "The slab's 4 methods with dispersion agree on the sign, and span 0.18 eV, or 45% of r²SCAN+rVV10's value. RPBE, without dispersion, has the opposite sign to r²SCAN+rVV10.", "zero_point_term_to_add_eV": {"r²SCAN+rVV10": 0.03}}, {"quantity": "reaction energy", "definition": "The energy of the products apart less that of the reactants apart. It's negative where the step releases energy. The surface after was relaxed from this path's end, and may not be in its lowest form.", "eV": {"r²SCAN+rVV10": 2.63, "HSE06-D3(BJ)": 2.53, "rev-vdW-DF2": 2.24, "RPBE": 1.73, "ωB97M-V": 2.5}, "agreement": "The slab's 4 methods with dispersion agree on the sign, and span 0.39 eV, or 15% of r²SCAN+rVV10's value. RPBE, without dispersion, has the same sign as r²SCAN+rVV10.", "zero_point_term_to_add_eV": {"r²SCAN+rVV10": -0.02}}, {"quantity": "reaction energy before anything leaves", "definition": "The energy of the path's end less that of the reactants apart.", "eV": {"r²SCAN+rVV10": 0.79, "HSE06-D3(BJ)": 0.72, "rev-vdW-DF2": 0.69, "RPBE": 1.02, "ωB97M-V": 0.71}, "agreement": "The slab's 4 methods with dispersion agree on the sign, and span 0.10 eV, or 13% of r²SCAN+rVV10's value. RPBE, without dispersion, has the same sign as r²SCAN+rVV10.", "zero_point_term_to_add_eV": {"r²SCAN+rVV10": 0.04}}, {"quantity": "desorption energy of what leaves", "definition": "The energy of the products apart less that of the path's end. It includes the surface's relaxation afterwards, and no barrier to it was searched for.", "eV": {"r²SCAN+rVV10": 1.83, "HSE06-D3(BJ)": 1.81, "rev-vdW-DF2": 1.55, "RPBE": 0.71, "ωB97M-V": 1.79}, "agreement": "The slab's 4 methods with dispersion agree on the sign, and span 0.28 eV, or 15% of r²SCAN+rVV10's value. RPBE, without dispersion, has the same sign as r²SCAN+rVV10.", "zero_point_term_to_add_eV": {"r²SCAN+rVV10": -0.06}}, {"quantity": "reaction energy once the surface has settled", "definition": "The same equation's energy, with the surface after in the lowest form that a separate search found for the ligand on that atom. It was relaxed by DFT, at a cutoff of 570 eV throughout, and no path to it was calculated. This record's doubts don't cover that form.", "eV": {"r²SCAN+rVV10": 0.91, "rev-vdW-DF2": 0.84, "RPBE": 1.07, "HSE06-D3(BJ)": 0.78, "ωB97M-V": 0.83}, "agreement": "The slab's 4 methods with dispersion agree on the sign, and span 0.13 eV, or 14% of r²SCAN+rVV10's value. RPBE, without dispersion, has the same sign as r²SCAN+rVV10."}], "rate_constants": {"about": "log₁₀ of rates in s⁻¹ over one saddle at one site, by harmonic transition-state theory. Each takes its method's energies, and r²SCAN+rVV10's quantum vibrations of the atoms that the zero-point terms cover, with those under 50 cm⁻¹ raised to that. The spread is that of the methods with dispersion. It isn't the whole error, since tunnelling, other paths, anharmonic motion and the other atoms' entropy are left out. None is given where a barrier is too low for the theory, or from a molecule that the method binds by under 3kT. They haven't been checked against measurements, and aren't rates of growth or etching.", "tables": [{"of": "From the gas over saddle 1. It's for a free site and an ideal gas at 1 Torr, and holds while adsorbed molecules mostly desorb again. None is given where they would mostly fill the site. The products lie above this saddle, so the whole step can be far slower.", "rates": [{"celsius": 150, "log10_per_second": {"r²SCAN+rVV10": -13.3, "HSE06-D3(BJ)": -13.1, "rev-vdW-DF2": -13.8, "RPBE": -23.9, "ωB97M-V": -12.3}, "spread_in_decades": 1.5}, {"celsius": 250, "log10_per_second": {"r²SCAN+rVV10": -10.7, "HSE06-D3(BJ)": -10.5, "rev-vdW-DF2": -11.1, "RPBE": -19.3, "ωB97M-V": -9.9}, "spread_in_decades": 1.2}, {"celsius": 350, "log10_per_second": {"r²SCAN+rVV10": -8.9, "HSE06-D3(BJ)": -8.7, "rev-vdW-DF2": -9.2, "RPBE": -16.1, "ωB97M-V": -8.2}, "spread_in_decades": 1.0}]}, {"of": "From the path's start over saddle 1. The molecule can desorb instead, so this doesn't rank gases by how readily they react. The products lie above this saddle, so the whole step can be far slower.", "rates": [{"celsius": 150, "log10_per_second": {"r²SCAN+rVV10": -5.4, "HSE06-D3(BJ)": -6.5, "rev-vdW-DF2": -5.1, "RPBE": null, "ωB97M-V": -4.7}, "spread_in_decades": 1.8}, {"celsius": 250, "log10_per_second": {"r²SCAN+rVV10": -2.1, "HSE06-D3(BJ)": -3.0, "rev-vdW-DF2": -1.8, "RPBE": null, "ωB97M-V": -1.5}, "spread_in_decades": 1.5}, {"celsius": 350, "log10_per_second": {"r²SCAN+rVV10": 0.2, "HSE06-D3(BJ)": -0.6, "rev-vdW-DF2": 0.4, "RPBE": null, "ωB97M-V": 0.6}, "spread_in_decades": 1.2}]}, {"of": "Backwards from the path's end over saddle 1. The molecule can desorb instead, so this doesn't rank gases by how readily they react.", "rates": [{"celsius": 150, "log10_per_second": {"r²SCAN+rVV10": 8.8, "HSE06-D3(BJ)": 8.3, "rev-vdW-DF2": 7.1, "RPBE": 1.0, "ωB97M-V": 8.9}, "spread_in_decades": 1.8}, {"celsius": 250, "log10_per_second": {"r²SCAN+rVV10": 9.4, "HSE06-D3(BJ)": 9.0, "rev-vdW-DF2": 8.1, "RPBE": 3.1, "ωB97M-V": 9.5}, "spread_in_decades": 1.4}, {"celsius": 350, "log10_per_second": {"r²SCAN+rVV10": 9.8, "HSE06-D3(BJ)": 9.5, "rev-vdW-DF2": 8.7, "RPBE": 4.6, "ωB97M-V": 9.9}, "spread_in_decades": 1.2}]}]}, "states": {"about": "All of these are r²SCAN+rVV10's, unless a key names another method. An atom's number is its place in the cell, and a bonded neighbour is any atom within about 1.3 times the sum of the covalent radii, which at a saddle can be a mere contact. Energies count from the surface before the step, with any arriving gas far away. An imaginary wavenumber is from DFT's curvature along a direction that the optimiser's model gave, so its size is a lower limit. Stiff vibrations are the harmonic ones above 1300 cm⁻¹, of the atoms around the reacting bonds alone. A slab's gap and edges are those of the whole thin slab at its k-points, surface states and underside included, so they aren't the material's own. Where a molecule has no bound empty level, its LUMO is a state of its box. The dipole is the whole cell's, and is positive where its positive end is on top.", "in_order": [{"state": "the surface before the step", "is": "a minimum", "lengths_Å": {"F120–Al104": 1.76}, "bonded_neighbours_Å": {"Al104": "F113 1.76, F116 1.76, F120 1.76, O79 1.92, O74 1.92, O73 1.92", "F120": "Al104 1.76, Al92 1.84"}, "bader_charges_e": {"Al104": 2.62, "F120": -0.89}, "gap_eV": {"r²SCAN+rVV10": 7.71, "HSE06-D3(BJ)": 8.7}, "band_edges_from_the_vacuum_eV": {"r²SCAN+rVV10": {"highest_filled": -9.32, "lowest_empty": -1.61}, "HSE06-D3(BJ)": {"highest_filled": -10.19, "lowest_empty": -1.5}}, "dipole_e_Å": -0.04}, {"state": "the arriving gas", "is": "a molecule of AlCH₃Cl₂", "lengths_Å": {"Al127–Cl128": 2.09}, "stiff_vibrations_per_cm": [1441, 1443, 3030, 3098, 3125], "bonded_neighbours_Å": {"Al127": "C130 1.92, Cl129 2.09, Cl128 2.09", "Cl128": "Al127 2.09"}, "bader_charges_e": {"Al127": 2.39, "Cl128": -0.83}, "homo_lumo_gap_eV": {"r²SCAN+rVV10": 6.51, "HSE06-D3(BJ)": 7.2}}, {"state": "the path's start", "is": "a minimum", "energy_eV": -0.4, "lengths_Å": {"Cl128–Al104": 4.53, "Al127–F120": 3.7, "Al127–Cl128": 2.09, "F120–Al104": 1.76}, "stiff_vibrations_per_cm": [1441, 1445, 3022, 3094, 3125], "bonded_neighbours_Å": {"Al104": "F116 1.75, F113 1.76, F120 1.76, O74 1.92, O73 1.92, O79 1.92", "F120": "Al104 1.76, Al92 1.84", "Al127": "C130 1.92, Cl129 2.09, Cl128 2.09", "Cl128": "Al127 2.09"}, "bader_charges_e": {"Al104": 2.62, "F120": -0.89, "Al127": 2.4, "Cl128": -0.82, "sum over the atoms from the gas": 0.03}, "gap_eV": {"r²SCAN+rVV10": 5.93, "HSE06-D3(BJ)": 6.67}, "dipole_e_Å": -0.21}, {"state": "saddle 1", "is": "a saddle", "energy_eV": 1.06, "lengths_Å": {"Cl128–Al104": 2.29, "Al127–F120": 2.71, "Al127–Cl128": 2.39, "F120–Al104": 1.71}, "angles_deg": {"Al127–Cl128–Al104": 103, "F120–Al104–Cl128": 83, "Cl128–Al127–F120": 63, "Al104–F120–Al127": 110}, "imaginary_wavenumber_per_cm": 118, "stiff_vibrations_per_cm": [1443, 1445, 3025, 3098, 3119], "bonded_neighbours_Å": {"Al104": "F116 1.69, F113 1.69, F120 1.71, Cl128 2.29", "F120": "Al104 1.71, Al92 1.86", "Al127": "F107 1.92, C130 1.92, Cl129 2.09, Cl128 2.39", "Cl128": "Al104 2.29, Al127 2.39"}, "bader_charges_e": {"Al104": 2.61, "F120": -0.92, "Al127": 2.45, "Cl128": -0.82}, "gap_eV": {"r²SCAN+rVV10": 6.26, "HSE06-D3(BJ)": 7.01}, "dipole_e_Å": 0.21, "other_bonds_since_the_reactants": "F107–Al127 formed, and O73–Al104, O74–Al104, O79–Al104 and Al92–F107 parted"}, {"state": "intermediate 1", "is": "a minimum", "energy_eV": 0.96, "lengths_Å": {"Cl128–Al104": 2.16, "Al127–F120": 2.87, "Al127–Cl128": 2.56, "F120–Al104": 1.71}, "other_bonds_since_the_reactants": "F107–Al127 formed, and O73–Al104, O74–Al104, O79–Al104 and Al92–F107 parted"}, {"state": "saddle 2", "is": "a saddle", "energy_eV": 1.0, "lengths_Å": {"Cl128–Al104": 2.11, "Al127–F120": 2.35, "Al127–Cl128": 2.78, "F120–Al104": 1.74}, "angles_deg": {"Al127–Cl128–Al104": 87, "F120–Al104–Cl128": 95, "Cl128–Al127–F120": 67, "Al104–F120–Al127": 111}, "imaginary_wavenumber_per_cm": 56, "stiff_vibrations_per_cm": [1442, 1444, 3032, 3109, 3121], "bonded_neighbours_Å": {"Al104": "F113 1.68, F116 1.68, F120 1.74, Cl128 2.11", "F120": "Al104 1.74, Al92 2.02, Al127 2.35", "Al127": "F107 1.83, F120 2.35, C130 1.92, Cl129 2.08, Cl128 2.78", "Cl128": "Al104 2.11, Al127 2.78"}, "bader_charges_e": {"Al104": 2.6, "F120": -0.93, "Al127": 2.44, "Cl128": -0.81}, "gap_eV": {"r²SCAN+rVV10": 6.24, "HSE06-D3(BJ)": 7.14}, "dipole_e_Å": 0.52, "other_bonds_since_the_reactants": "F107–Al127 formed, and O73–Al104, O74–Al104, O79–Al104 and Al92–F107 parted"}, {"state": "the path's end", "is": "a minimum", "energy_eV": 0.79, "lengths_Å": {"Cl128–Al104": 2.06, "Al127–F120": 1.85, "Al127–Cl128": 3.98, "F120–Al104": 1.77}, "stiff_vibrations_per_cm": [1442, 1446, 3037, 3102, 3114], "bonded_neighbours_Å": {"Al104": "F113 1.69, F116 1.70, F120 1.77, Cl128 2.06", "F120": "Al104 1.77, Al127 1.85", "Al127": "F107 1.83, F120 1.85, C130 1.92, Cl129 2.09", "Cl128": "Al104 2.06"}, "bader_charges_e": {"Al104": 2.59, "F120": -0.92, "Al127": 2.48, "Cl128": -0.81}, "gap_eV": {"r²SCAN+rVV10": 6.27, "HSE06-D3(BJ)": 7.09}, "dipole_e_Å": 0.26, "other_bonds_since_the_reactants": "F107–Al127 formed, and O73–Al104, O74–Al104, O79–Al104, Al92–F107 and Al92–F120 parted"}, {"state": "the surface after the step", "is": "a minimum", "lengths_Å": {"Cl128–Al104": 2.05}, "bonded_neighbours_Å": {"Al104": "F113 1.69, F116 1.71, F122 1.78, Cl128 2.05", "Cl128": "Al104 2.05"}, "bader_charges_e": {"Al104": 2.59, "Cl128": -0.8}, "gap_eV": {"r²SCAN+rVV10": 6.49, "HSE06-D3(BJ)": 7.53}, "band_edges_from_the_vacuum_eV": {"r²SCAN+rVV10": {"highest_filled": -8.24, "lowest_empty": -1.74}, "HSE06-D3(BJ)": {"highest_filled": -9.15, "lowest_empty": -1.62}}, "dipole_e_Å": 0.34, "other_bonds_since_the_reactants": "Al104–F122 formed, and O73–Al104, O74–Al104, O79–Al104 and Al96–F122 parted"}, {"state": "the leaving gas", "is": "a molecule of AlCH₃ClF", "lengths_Å": {"Al127–F120": 1.64}, "stiff_vibrations_per_cm": [1444, 1445, 3032, 3100, 3123], "bonded_neighbours_Å": {"F120": "Al127 1.64", "Al127": "F120 1.64, C130 1.92, Cl129 2.09"}, "bader_charges_e": {"F120": -0.89, "Al127": 2.44}, "homo_lumo_gap_eV": {"r²SCAN+rVV10": 6.9, "HSE06-D3(BJ)": 7.42}}]}, "structures": {"about": "Positions in Å of the reacting groups and the atoms that hold them, with the vacuum along +z. The minima and saddles are r²SCAN+rVV10's. The slab is periodic in its plane, so two bonded atoms may be printed a cell apart.", "the path's start": "O73 1.11 0.96 10.24; O74 0.28 -1.44 10.24; O79 -1.39 0.48 10.24; Al92 -1.79 2.06 11.15; Al104 0.00 0.00 11.48; F107 -1.90 3.51 12.36; F113 1.52 -0.31 12.31; F116 -1.03 -1.15 12.31; F120 -0.48 1.48 12.30; Al127 -1.96 3.36 15.12; Cl128 -2.01 1.28 15.33; Cl129 -3.81 4.33 15.17; C130 -0.31 4.33 15.25; H131 -0.08 4.49 16.31; H132 0.53 3.78 14.82; H133 -0.35 5.32 14.78", "saddle 1": "O73 1.15 0.99 10.22; O74 0.29 -1.51 10.23; O79 -1.42 0.44 10.25; Al92 -1.78 2.02 10.89; Al104 -0.14 0.11 12.38; F107 -1.82 3.61 12.61; F113 1.50 -0.31 12.42; F116 -1.16 -1.24 12.36; F120 -0.41 1.78 12.13; Al127 -1.50 2.88 14.35; Cl128 -0.69 0.64 14.54; Cl129 -3.44 2.72 15.12; C130 -0.11 3.96 15.12; H131 -0.12 3.82 16.21; H132 0.88 3.70 14.76; H133 -0.27 5.02 14.93", "saddle 2": "O73 1.15 1.01 10.22; O74 0.30 -1.52 10.19; O79 -1.44 0.44 10.17; Al92 -1.78 1.95 10.91; Al104 -0.02 0.03 12.96; F107 -1.80 3.64 12.66; F113 1.54 -0.34 12.45; F116 -1.10 -1.14 12.40; F120 -0.51 1.62 12.44; Al127 -1.33 2.87 14.26; Cl128 -0.29 0.41 15.01; Cl129 -3.17 2.45 15.14; C130 0.16 3.76 15.06; H131 0.15 3.56 16.14; H132 1.12 3.42 14.66; H133 0.11 4.84 14.91", "the path's end": "O73 1.15 1.01 10.22; O74 0.30 -1.53 10.18; O79 -1.43 0.44 10.16; Al92 -1.84 1.96 10.79; Al104 0.10 -0.30 13.35; F107 -1.68 3.57 12.70; F113 1.53 -0.36 12.44; F116 -1.06 -1.11 12.41; F120 -0.40 1.39 13.24; Al127 -1.13 2.76 14.24; Cl128 0.26 -0.80 15.34; Cl129 -2.82 1.99 15.20; C130 0.26 3.72 15.16; H131 0.26 3.46 16.22; H132 1.25 3.49 14.75; H133 0.12 4.80 15.09"}, "notes_on_the_results": {"doubts": ["By the surface after the step, Al104 has lost 3 further bonds and risen 1.8 Å. So this path also pulls that atom from its site, and says little about the step at a more open one.", "This path leaves the surface 1.72 eV above its lowest form, so its reaction energy, and any rise to its products, overstate what the exchange has to cost."]}, "run_times": ["search for a molecule's low forms with the learned potential OrbMol-v2, 2 runs (7 atoms): 12 to 16 s each on 8 vCPUs (AMD EPYC).", "search for the step's paths with the learned potential PET-MAD and D3(BJ) (133 atoms): 4,031 s on 16 vCPUs (Intel Xeon).", "r²SCAN+rVV10 relaxation, with the learned potential PET-MAD choosing the steps, 6 runs (126 to 133 atoms): 31 to 199 s each on 16 vCPUs (AMD EPYC, Intel Xeon).", "r²SCAN+rVV10 single point, with a search for lower electronic states, 11 runs (126 to 133 atoms): 44 to 169 s each on 16 vCPUs (AMD EPYC, AMD EPYC 9755, Intel Xeon, Intel Xeon 6975P-C).", "r²SCAN+rVV10 relaxation of a molecule in the DFT code, with the learned potential PET-MAD choosing the steps, 3 runs (7 atoms): 19 to 70 s each on 8 vCPUs (AMD EPYC, Intel Xeon).", "r²SCAN+rVV10 single point of a molecule in the DFT code, with a search for lower electronic states, 5 runs (7 atoms): 25 to 82 s each on 8 vCPUs (AMD EPYC, AMD EPYC 9755).", "r²SCAN+rVV10 search for saddles and their ends in the DFT code, with the learned potential PET-MAD choosing the steps (133 atoms): 2,860 s on 16 vCPUs (Intel Xeon).", "rev-vdW-DF2 single point of a molecule in the DFT code, with a search for lower electronic states, 4 runs (7 atoms): 22 to 67 s each on 8 vCPUs (AMD EPYC).", "RPBE single point of a molecule in the DFT code, with a search for lower electronic states, 4 runs (7 atoms): 15 to 33 s each on 8 vCPUs (AMD EPYC).", "HSE06-D3(BJ) single point of a molecule in the DFT code, with a search for lower electronic states, 4 runs (7 atoms): 30 to 79 s each on 8 vCPUs (AMD EPYC).", "ωB97M-V single point of a molecule in the DFT code, with a search for lower electronic states, 2 runs (7 atoms): 51 to 308 s each on 8 vCPUs (AMD EPYC, Intel Xeon).", "rev-vdW-DF2 single point, with a search for lower electronic states, 2 runs (126 atoms): 33 to 46 s each on 16 vCPUs (AMD EPYC).", "RPBE single point, with a search for lower electronic states, 2 runs (126 atoms): 21 to 27 s each on 16 vCPUs (AMD EPYC).", "HSE06-D3(BJ) single point, with a search for lower electronic states, 2 runs (126 atoms): 12 to 15 s each on one H200.", "ωB97M-V single point, with a search for lower electronic states, 2 runs (126 atoms): 25 to 28 s each on one H200.", "rev-vdW-DF2 single points on 5 structures in the DFT code, with a search for lower electronic states (133 atoms): 419 s on 16 vCPUs (AMD EPYC 9755).", "RPBE single points on 5 structures in the DFT code, with a search for lower electronic states (133 atoms): 344 s on 16 vCPUs (AMD EPYC).", "HSE06-D3(BJ) single points on 5 structures in the DFT code, with a search for lower electronic states (133 atoms): 67 s on one H100.", "ωB97M-V single points on 5 structures in the DFT code, with a search for lower electronic states (133 atoms): 159 s on one H100.", "r²SCAN+rVV10 force constants by finite differences in the DFT code, 6 runs (126 to 133 atoms): 499 to 1,702 s each on 16 vCPUs (AMD EPYC 9755, Intel Xeon, Intel Xeon 6975P-C).", "r²SCAN+rVV10 force constants by finite differences in the DFT code, 2 runs (7 atoms): 154 to 194 s each on 8 vCPUs (AMD EPYC).", "search for bound states with the learned potential PET-MAD and D3(BJ) (133 atoms): 309 s on 16 vCPUs (Intel Xeon).", "search for low forms with the learned potential PET-MAD and D3(BJ) (126 atoms): 1,350 s on 16 vCPUs (AMD EPYC).", "r²SCAN+rVV10 relaxation of a molecule in the DFT code, with the learned potential OrbMol-v2 choosing the steps, 2 runs (7 atoms): 20 to 31 s each on 16 vCPUs (AMD EPYC).", "a run of the DFT code that needed more memory, 2 runs (7 atoms): 47 to 75 s each on 8 vCPUs (AMD EPYC).", "ωB97M-V single point of a molecule in the DFT code, with a search for lower electronic states, 2 runs (7 atoms): 16 to 18 s each on one H200."]}